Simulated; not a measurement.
{"formula": "Sr6YRh(BO3)6", "space_group": "R-3", "property": "relaxed structure and formation energy", "method": {"name": "r²SCAN", "program": "dft", "known_error": "On oxides and halides in our tests, it missed measured formation enthalpies by 0.07 eV per atom and volumes by 1% on average. Its competing phases and elements may have used any of our builds. Put on one zero, their energies agreed within 0.13 meV per atom in nine of ten, but about one magnetic run in fifty ended in another state."}, "notes": ["A learned potential took the relaxation's first steps, and DFT finished it. No distortion of lower symmetry was looked for, except any that an order of spins or orbitals brings, so the crystal may be unstable against one.", "The hull is built from a list of measured and predicted phases of these elements, in the same method. Most of those were relaxed by a learned potential and then loosely by DFT, which in a few left the potential's cell as it was.", "In our tests the cohesive energies of 22 transition metals missed by 0.4 eV per atom on average, and a compound carries its elements' errors in proportion.", "A label such as O1 counts that element's sites, in the structure's order.", "Our list of phases has no other structure of this formula, so none was compared.", "In our tests on compounds of Rh, Ir, Pd, Pt or Au with oxygen or a halogen, the gap in r²SCAN was typically 30 to 50% narrower than HSE06's, which may itself be too wide."], "structure": {"cell": {"a": 12.231, "c": 9.116}, "sites": [["Sr", "18f", 0.0427, 0.4708, 0.3034], ["Y", "3a", 0, 0, 0], ["Rh", "3b", 0, 0, 0.5], ["B", "18f", 0.0562, 0.1928, 0.2408], ["O", "18f", 0.0071, 0.2631, 0.1873], ["O", "18f", 0.0322, 0.8726, 0.1534], ["O", "18f", 0.0419, 0.1631, 0.3895]], "relaxed_in": "r²SCAN", "before_relaxation": {"source": "a calculated one from the Materials Cloud three-dimensional crystals database, as copied in the data set Massive Atomic Diversity", "space_group": "R-3", "cell": {"a": 12.15, "c": 9.074}, "sites": [["Sr", "18f", 0.0424, 0.4705, 0.3027], ["Y", "3a", 0, 0, 0], ["Rh", "3b", 0, 0, 0.5], ["B", "18f", 0.0559, 0.1922, 0.2404], ["O", "18f", 0.0079, 0.2643, 0.1856], ["O", "18f", 0.03, 0.8715, 0.1536], ["O", "18f", 0.0404, 0.1629, 0.3903]]}}, "values": {"formation_energy_eV_per_atom": -2.959, "energy_above_hull_meV_per_atom": 0, "cohesive_energy_eV_per_atom": 6.35, "band_gap_eV": 2.8, "gap_is_direct": false, "least_direct_gap_eV": 2.81, "density_g_per_cm3": 4.51, "volume_Å3_per_atom": 12.3, "magnetic_order": "none", "dimensions_of_bonding": 3, "is_polar": false, "nearest_neighbours_Å": {"B–O": 1.36, "Rh–O": 2.06, "Y–O": 2.27, "Sr–O": 2.55}, "neighbours": {"Sr": "9 O at 2.55 to 2.87 Å", "Y": "6 O at 2.27 Å [YO₆ octahedron, angles 86 to 94°]", "Rh": "6 O at 2.06 Å [RhO₆ octahedron, angles 82 to 98°]", "B": "3 O (1 at 1.36, 1 at 1.38 and 1 at 1.39 Å)", "O1": "1 B at 1.36 Å and 4 Sr at 2.57 to 2.84 Å", "O2": "1 B at 1.38 Å, 1 Y at 2.27 Å and 2 Sr at 2.55 and 2.64 Å", "O3": "1 B at 1.39 Å, 1 Rh at 2.06 Å (B–O–Rh 132°) and 3 Sr (1 at 2.60, 1 at 2.63 and 1 at 2.87 Å)"}, "shortest_distances_of_other_pairs_Å": {"Sr–B": 2.91, "Sr–Rh": 3.38, "Sr–Sr": 3.9}, "lowest_mixture_of_other_formulas": [{"formula": "Sr3(BO3)2", "space_group": "R-3c", "share_of_atoms": 0.575, "formation_energy_eV_per_atom": -3.097, "structure_is_from": "the Materials Project"}, {"formula": "SrB2O4", "space_group": "P2_1/c", "share_of_atoms": 0.181, "formation_energy_eV_per_atom": -2.923, "structure_is_by_analogy": true}, {"formula": "YBO3", "space_group": "Cmcm", "share_of_atoms": 0.156, "formation_energy_eV_per_atom": -3.377, "structure_is_from": "the Materials Project"}, {"formula": "Sr3Rh16O32", "space_group": "P-1", "share_of_atoms": 0.082, "formation_energy_eV_per_atom": -1.254, "structure_is_from": "the Materials Project"}, {"formula": "Rh", "share_of_atoms": 0.005}], "energy_above_that_mixture_meV_per_atom": -18}, "notes_on_the_results": {"notes": ["Through its 9 O, Sr shares faces with 2 Sr and 1 Rh, edges with 5 Sr and 3 B, and corners with 4 Sr, 2 Y and 3 B. Through its 6 O, Y shares corners with 12 Sr and 6 B. Through its 6 O, Rh shares faces with 6 Sr, and corners with 6 B. Through its 3 O, B shares edges with 3 Sr, and corners with 3 Sr, 1 Y and 1 Rh.", "The formation energy is relative to fcc Sr (ferromagnetic in r²SCAN, unlike the real metal; the moments lower that metal by about 8 meV per Sr atom), hcp Y (ferromagnetic in r²SCAN, unlike the real metal; the moments lower that metal by about 40 meV per Y atom), fcc Rh, α-rhombohedral B and O₂ molecules.", "The SrB₂O₄ in the mixture lies 7 meV per atom below a measured form, which is in space group Pbcn (COD 2004652).", "No moments survive from a start with parallel spins.", "The band gap is indirect, from the zone-boundary point k = (0.5, 0, 0.5) to Γ. The least direct gap lies at Γ. Here k is in the reciprocal axes of the conventional cell."]}, "run_times": {"relaxation_and_ground_state": ["The learned potential PET-MAD, first guess at the structure, which DFT may not use (32 atoms): 13 s on 4 vCPUs (Intel Xeon).", "r²SCAN single point, 2 runs (32 atoms): 7 s (3×3×3 k-mesh, spin-polarised) and 9 s (100 k-points) on 16 vCPUs (AMD EPYC).", "r²SCAN relaxation (32 atoms, 3×3×3 k-mesh, 6 steps): 11 s on 16 vCPUs (AMD EPYC).", "r²SCAN single point with band energies, 2 runs (32 atoms, 3×3×3 k-mesh): 10 s (bands at 34 k-points) and 16 s (bands at 51 k-points) on 16 vCPUs (AMD EPYC).", "Together these used 15 vCPU-minutes."]}}